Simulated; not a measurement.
{"formula": "Hg2SnSe4", "space_group": "I-4", "property": "shifts of the vibrations at Γ with pressure", "method": {"name": "harmonic modes at Γ, from force constants by displacements in r²SCAN+rVV10, in cells with 2% less and more volume, with the shape and atoms relaxed", "program": "The DFT code, with our own scripts for the modes and their slopes", "known_error": "In our tests on 14 insulators without moments, half of 62 measured slopes, all under 10 cm⁻¹ per GPa, were met within 0.4, and nine in ten within 1.1."}, "notes": ["A Grüneisen parameter is −d ln ν/d ln V, and a slope is that times the frequency over the bulk modulus, both at zero pressure and 0 K.", "Under 50 cm⁻¹ neither a Grüneisen parameter nor a slope counts as a value, since a small error in the forces can change them much.", "In our tests, two codes' Grüneisen parameters differed by up to 0.15 for lines above 170 cm⁻¹, and mostly by up to 0.4 for those from 90 to 150, and none under 90 was compared. For a line near 90 cm⁻¹ that pressure softens fast, they were −5.9 and −4.4.", "Polar modes are taken at their transverse frequencies.", "The values leave out spin–orbit coupling.", "The remaining notes are on the crystal's structure and ground state.", "Without spin–orbit coupling, a narrow gap in r²SCAN+rVV10 of a compound of Sb, Te, Hg or Tl can be too wide as well as too narrow.", "With spin–orbit coupling a gap in r²SCAN+rVV10 is usually too narrow, so it needn't be nearer the real one than the gap without."], "structure": {"cell": {"a": 5.821, "c": 11.62}, "sites": [["Hg", "2a", 0, 0, 0], ["Hg", "2c", 0, 0.5, 0.25], ["Sn", "2b", 0, 0, 0.5], ["Se", "8g", 0.2069, 0.2734, 0.637]], "relaxed_in": "r²SCAN+rVV10", "starting_structure": "a measured one from the Crystallography Open Database"}, "values": {"highest_mode_slope_cm-1_per_GPa": 4.8, "highest_mode_gruneisen_parameter": 0.71, "least_gruneisen_parameter_of_modes_from_50_cm-1": 0.3, "modes": [{"frequency_cm-1": 34, "symmetry": "E", "allowed_in": "Raman and infrared", "gruneisen_parameter": null, "slope_cm-1_per_GPa": null, "kinetic_energy_and_motion": "Hg 80%, Se 19%"}, {"frequency_cm-1": 44, "symmetry": "B", "allowed_in": "Raman and infrared", "gruneisen_parameter": null, "slope_cm-1_per_GPa": null, "kinetic_energy_and_motion": "Hg 81%"}, {"frequency_cm-1": 50, "symmetry": "B", "allowed_in": "Raman and infrared", "gruneisen_parameter": null, "slope_cm-1_per_GPa": null, "kinetic_energy_and_motion": "Hg 45%, Se 32%, Sn 23%"}, {"frequency_cm-1": 70, "symmetry": "E", "allowed_in": "Raman and infrared", "gruneisen_parameter": 0.3, "slope_cm-1_per_GPa": 0.7, "kinetic_energy_and_motion": "Se 36%, Sn 36%, Hg 28%"}, {"frequency_cm-1": 129, "symmetry": "E", "allowed_in": "Raman and infrared", "gruneisen_parameter": 1.2, "slope_cm-1_per_GPa": 4.4, "kinetic_energy_and_motion": "Se 71%, Hg 26%; stretches Hg–Se"}, {"frequency_cm-1": 131, "symmetry": "A", "allowed_in": "Raman", "gruneisen_parameter": 1.8, "slope_cm-1_per_GPa": 6.7, "kinetic_energy_and_motion": "Se 100%"}, {"frequency_cm-1": 151, "symmetry": "B", "allowed_in": "Raman and infrared", "gruneisen_parameter": 0.7, "slope_cm-1_per_GPa": 2.9, "kinetic_energy_and_motion": "Se 93%; stretches Hg–Se"}, {"frequency_cm-1": 155, "symmetry": "E", "allowed_in": "Raman and infrared", "gruneisen_parameter": 1.0, "slope_cm-1_per_GPa": 4.4, "kinetic_energy_and_motion": "Se 79%, Hg 18%; stretches Hg–Se"}, {"frequency_cm-1": 156, "symmetry": "B", "allowed_in": "Raman and infrared", "gruneisen_parameter": 1.0, "slope_cm-1_per_GPa": 4.5, "kinetic_energy_and_motion": "Se 72%, Hg 20%; stretches Hg–Se"}, {"frequency_cm-1": 163, "symmetry": "A", "allowed_in": "Raman", "gruneisen_parameter": 0.8, "slope_cm-1_per_GPa": 3.7, "kinetic_energy_and_motion": "Se 100%; stretches Hg–Se"}, {"frequency_cm-1": 190, "symmetry": "A", "allowed_in": "Raman", "gruneisen_parameter": 0.54, "slope_cm-1_per_GPa": 2.9, "kinetic_energy_and_motion": "Se 100%; stretches Sn–Se"}, {"frequency_cm-1": 219, "symmetry": "E", "allowed_in": "Raman and infrared", "gruneisen_parameter": 0.69, "slope_cm-1_per_GPa": 4.3, "kinetic_energy_and_motion": "Se 57%, Sn 43%; stretches Sn–Se"}, {"frequency_cm-1": 237, "symmetry": "B", "allowed_in": "Raman and infrared", "gruneisen_parameter": 0.71, "slope_cm-1_per_GPa": 4.8, "kinetic_energy_and_motion": "Se 52%, Sn 48%; stretches Sn–Se"}], "bulk_modulus_GPa": 35, "percent_change_of_axes_for_1_percent_of_volume": {"a": 0.26, "c": 0.47}}, "ground_state": {"method": "r²SCAN+rVV10", "program": "dft", "energy_above_hull_meV_per_atom": 12, "magnetic_order": "none"}, "notes_on_the_results": {"notes": ["A separate calculation of its harmonic spectrum, by frozen waves, found no imaginary mode at its own wavevectors."]}, "run_times": {"this_property": ["r²SCAN+rVV10 relaxation in a fixed cell, 7 runs (7 atoms, 200 k-points): from 7 s (1 step) to 17 s (4 steps) on 16 vCPUs (AMD EPYC), summing to 79 s.", "r²SCAN+rVV10 finite-difference Γ-point phonons with their ground state, 4 runs (7 atoms): from 2.2 min (200 k-points) to 7.8 min (800 k-points) on 16 vCPUs (Intel Xeon), summing to 24 min.", "Together these used 6.9 vCPU-hours."]}}